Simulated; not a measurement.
{"formula": "Pd2Si", "space_group": "P-62m", "property": "relaxed structure and ground state", "method": {"name": "RPBE", "program": "dft", "in_general": "The crystal is relaxed with density functional theory in a plane-wave PAW code, using RPBE, a GGA functional, with spin. DFT starts from a learned potential's guess (PET-MAD or PET-OMat) where that lies near the starting structure, and from the starting structure too where the guess goes far. A few collinear magnetic orders are tried wherever a moment survives, and the relaxation keeps the starting symmetry unless such an order lowers it. All this is at 0 K, for perfectly ordered crystals, without zero-point energy, spin–orbit coupling, a Hubbard U or long-range dispersion forces."}, "structure": {"cell": {"a": 6.559, "c": 3.557}, "sites": [["Pd", "3f", 0.3941, 0, 0], ["Pd", "3g", 0.7354, 0, 0.5], ["Si", "1a", 0, 0, 0], ["Si", "2d", "1/3", "2/3", 0.5]], "relaxed_in": "RPBE", "starting_structure": "a measured one from the Crystallography Open Database", "before_relaxation": {"space_group": "P-62m", "cell": {"a": 6.496, "c": 3.433}, "sites": [["Pd", "3f", 0.3938, 0, 0], ["Pd", "3g", 0.7364, 0, 0.5], ["Si", "1a", 0, 0, 0], ["Si", "2d", "1/3", "2/3", 0.5]]}}, "values": {"volume_Å3_per_atom": 14.73, "density_g_per_cm3": 9.05, "formation_energy_eV_per_atom": -0.66, "band_gap_eV": 0.0, "magnetic_order": "none"}, "measured": ["Measured at an unlisted temperature: a = 6.496 Å and c = 3.433 Å (Acta Chemica Scandinavica 20, 2381, 1966; COD 9017376). The relaxed volume is 5.6% larger. In the measured cell, the relaxed fractional coordinates put every atom within 0.01 Å of its measured place."], "notes_on_the_results": {"notes": ["Relaxed Pd₂Si: space group P-62m, 9 atoms in the primitive cell, 14.73 Å³ per atom, 9.05 g/cm³", "Neighbours: Pd1 has 5 Si (1 at 2.58 and 4 at 2.69 Å) and 6 Pd (2 at 2.86 and 4 at 2.89 Å). Pd2 has 4 Si (2 at 2.44 and 2 at 2.49 Å) and 8 Pd (2 at 2.86, 4 at 2.89 and 2 at 3.01 Å) [distorted cuboctahedron]. Si1 has 9 Pd (6 at 2.49 and 3 at 2.58 Å) [tricapped trigonal prism]. Si2 has 9 Pd (3 at 2.44 and 6 at 2.69 Å). The shortest Si–Si distance is 3.56 Å.", "Formation energy: −0.660 eV per atom, from fcc Pd (space group Fm-3m, ferromagnetic in RPBE, unlike the real metal) and Si (space group Fd-3m).", "Magnetism: no moments. No lower state came from starting with parallel spins.", "Band gap (RPBE): none, so it is a metal. Its electrons could fill whole bands, but these overlap the next by at least 1.57 eV. The density of states at the Fermi level, averaged over about 0.1 eV, is 0.21 per eV per atom."]}, "run_times": {"this_calculation": ["RPBE single point, 5 runs (9 atoms): from 9 s (270 k-points, light settings) to 21 s (270 k-points, spin-polarised, light settings) on 4 vCPUs, summing to 70 s.", "RPBE relaxation (9 atoms, 396 k-points, 6 steps): 79 s on 4 vCPUs (Intel Xeon).", "RPBE single point with band energies (9 atoms, 396 k-points, bands at 148 k-points): 23 s on 4 vCPUs (AMD EPYC).", "Together these used 11 vCPU-minutes."]}}